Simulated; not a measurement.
{"series": "Guests making the same hops into vacancies of amorphous Zr₄₁Si₁₁N₄₈, in which only the guest changes", "guest": "Pt", "host": "amorphous Zr₄₁Si₁₁N₄₈", "what": "One Pt atom on a site of Zr, hopping into a vacancy of that site's element beside it. A real glass needn't diffuse by vacancies, which can close up, above all when it's warm.", "method": "Plane-wave PAW DFT in our DFT code, in neutral cells at the host's own lattice, with a Gaussian smearing of 0.1 eV and no vibrational terms. r²SCAN relaxed the atoms to about 0.025 eV/Å, and ran climbing-image elastic bands to 0.06, at the one k-point (¼, ¼, ¼) and without the program's default test that a top has only one unstable direction. Its energies are single points with a search for lower electronic states, on a shifted 2×2×2 mesh, with a smooth cutoff centred on 570 eV, and are extrapolated to no smearing. PBEsol and RPBE have the same structures, scaled to the host's volume in that functional, with no relaxation or search of their own, so a very low barrier can come out negative. They start from r²SCAN's state, or for a foreign guest from V to Ni afresh, with a moment on it.", "search": "The learned potential PET-MAD-S 1.6 tried 24 random vacancies, each with up to three of its nearest like atoms. 19 stayed open at both ends of a hop with a barrier, and each took its easiest such hop. r²SCAN ran 11 of them for the host's own atom, and these are among those that it confirmed. So they aren't a fair sample of all its sites, and probably favour that atom over a guest. A guest starts from that atom's band. The potential also relaxed three bowed paths for it, and r²SCAN ran the lowest that went another way, if that was about as low. Other neighbours' hops, and the vacancy's way back round the guest, weren't tried.", "definitions": "The substitution energy is that of exchanging a host atom for the guest, with both elements as reservoirs. It and the binding count from any lower state to which the host relaxed once its atom was put back (host_settled_by_eV). A vacancy's formation energy is against its own element too. The binding is positive where the guest makes the vacancy cheaper to form. The barrier is the path's top over its start. The activation over the host's own atom is the guest's barrier, less that atom's on the same hop and less the binding. An element's reference is its crystal, relaxed in each functional: face-centred cubic Pt; hexagonal close-packed Zr. A rate is (kT/h) exp(−barrier/kT), with that prefactor assumed, for a guest that is already at the start. It ignores the hop back, and so is no rate of diffusion. Neighbours lie within 0.45 Å of the sum of the two covalent radii. Charges and volumes are Bader's, and are null where the program warned of unstable basins at or beside the guest, and for Be, whose charges proved erratic. Moments are Hirshfeld's, and in a host that is otherwise no magnet a small one on the cell alone may be an artefact. atoms_near lists those within 3.6 Å of the guest, by their x, y and z from it in Å. band is at the one k-point, and gives each image's distance of the guest from its start in Å, and its energy in eV. Of the other bands, an unfinished one was usually stopped as too high, so its top is no saddle, and one to no well ends under 0.05 eV below its top. band's_warnings are the program's own codes. estimated_change_at_a_relaxed_volume_eV comes from the pressures and the bulk modulus, and isn't included in any value.", "lab_check": "This sort of host hasn't been checked. In metallic glasses, changes between guests in the main method's mean activation over the host's own atom missed those in measured activation energies of diffusion by 105% of their size.", "known_errors": "Sites differ, and one guest's barriers in one host scatter by a median 60% of their mean. A missed path leaves a barrier too high. Twice as many bowed paths from another seed moved 48 barriers by a mean of 0.000 eV (0.0% of their mean size). Going from the one k-point to the mesh moved 1309 barriers of voids and vacancies by a mean of 0.05 eV (5% of their mean size), and a 3×3×3 mesh then moved 16 voids' barriers by a mean of 0.02 eV (1% of their mean size). VASP's r²SCAN, on the same structures, differed from 23 barriers by a mean of 0.005 eV (0.5% of their mean size). The test of a top's order left 13 voids' barriers unchanged, 12 of them in metallic glasses. Three more, in trial cells of nitrides, gave no comparison, as the repeat found a lower start. No larger cell was tried.", "the_host": {"cells": "3 periodic cells with no surface, chosen from four or five for a low energy and no strong Bragg peak, though so small a cell can be partly ordered or demixed. Learned potentials quenched them from the melt (NEP89, under 1 GPa, at about 100 and 500 K/ps; PET-MAD-S 1.6 at about 200 K/ps), with springs to keep hot anions from pairing. The learned PET-MAD-S 1.6 annealed each briefly and kept whichever of 430 or more local disturbances, swaps of unlike atoms among them, lowered it, and r²SCAN relaxed it to about zero stress. Such a glass can still settle further, and a deposited film can be more porous, less pure or crystalline.", "atoms_in_a_cell": {"N": 54, "Si": 12, "Zr": 46}, "in_r²SCAN_without_spin": {"density_g_cm3": 5.44, "one_cell's_rough_bulk_modulus_GPa": 140, "states_at_the_Fermi_level_per_eV_and_atom": 0.15}}, "over_the_hops": {"on_Zr_sites": {"substitution_energy_eV": {"count": 4, "mean": {"r²SCAN": 2.85, "PBEsol": 3.12, "RPBE": 2.65}, "r²SCAN's_range": [0.86, 4.93], "r²SCAN's_standard_error": 0.85, "methods'_agreement_beyond_0.05_eV": {"on_each_member's_sign": {"agree": 4, "disagree": 0}, "on_each_pair's_order": {"agree": 6, "disagree": 0}}}, "binding_to_the_vacancy_eV": {"count": 1, "mean": {"r²SCAN": -1.03, "PBEsol": -0.92, "RPBE": -0.8}, "methods'_agreement_beyond_0.05_eV": {"on_each_member's_sign": {"agree": 1, "disagree": 0}}}, "barrier_eV": {"count": 4, "mean": {"r²SCAN": 0.63, "PBEsol": 0.7, "RPBE": 0.57}, "r²SCAN's_range": [0.23, 1.14], "r²SCAN's_standard_error": 0.24, "methods'_agreement_beyond_0.05_eV": {"on_each_member's_sign": {"agree": 4, "disagree": 0}, "on_each_pair's_order": {"agree": 5, "disagree": 0, "too_close_to_tell": 1}}}, "activation_over_the_host's_own_atom_eV": {"count": 1, "mean": {"r²SCAN": -0.8, "PBEsol": -0.7, "RPBE": -0.8}, "methods'_agreement_beyond_0.05_eV": {"on_each_member's_sign": {"agree": 1, "disagree": 0}}}}}, "hops": [{"hop": 1, "cell": 1, "between_sites_of": "Zr", "no_binding": "The guest's places with and without the vacancy are 1.4 Å apart, so the difference between two sites might count as binding.", "doubts": ["Some of these results are doubtful; see the notes after them."], "barrier_eV": {"r²SCAN": 0.23, "PBEsol": 0.36, "RPBE": 0.22}, "substitution_energy_eV": {"r²SCAN": 2.39, "PBEsol": 2.66, "RPBE": 2.18}, "barrier_of_the_host's_own_atom_eV": {"r²SCAN": 2.61, "PBEsol": 2.78, "RPBE": 2.51}, "vacancy's_formation_energy_with_no_guest_eV": {"r²SCAN": 1.91, "PBEsol": 2.04, "RPBE": 1.53}, "log10_of_the_hop's_rate_per_s": {"100 °C": {"r²SCAN": 9.8, "PBEsol": 8.0, "RPBE": 10.0, "spread": 2.0}, "400 °C": {"r²SCAN": 11.4, "PBEsol": 10.4, "RPBE": 11.5, "spread": 1.1}}, "in_r²SCAN": {"with_no_vacancy": {"distance_from_the_site_Å": 0.9, "neighbours": {"N": {"count": 2, "shortest_Å": 2.15, "mean_Å": 2.2}, "Si": {"count": 1, "shortest_Å": 2.33, "mean_Å": 2.33}, "Zr": {"count": 5, "shortest_Å": 2.65, "mean_Å": 2.94}}, "charge_e": -1.0, "volume_Å³": 23.5, "moment_μB": 0.0}, "at_the_start": {"neighbours": {"N": {"count": 2, "shortest_Å": 2.06, "mean_Å": 2.07}, "Si": {"count": 1, "shortest_Å": 2.56, "mean_Å": 2.56}, "Zr": {"count": 3, "shortest_Å": 2.84, "mean_Å": 2.97}}, "charge_e": -0.32, "volume_Å³": 25.2, "moment_μB": 0.0, "atoms_near": "N 1.09 1.05 -1.40; N -0.69 -1.02 1.68; Si -1.61 -1.62 -1.16; Zr -1.60 0.85 2.19; Zr 2.38 1.70 0.16; N 1.31 -2.66 -0.54; Zr -0.06 -2.98 1.01; N -3.18 0.51 0.73; Zr -0.90 -0.18 -3.46"}, "at_the_top": {"neighbours": {"N": {"count": 2, "shortest_Å": 2.11, "mean_Å": 2.27}, "Si": {"count": 1, "shortest_Å": 2.39, "mean_Å": 2.39}, "Zr": {"count": 6, "shortest_Å": 2.95, "mean_Å": 3.24}}, "charge_e": -0.66, "volume_Å³": 26.9, "moment_μB": 0.0}, "moving_most_across_the_top": "the guest", "jump_Å": 3.08, "neighbours_left_behind": 6, "other_atoms_that_moved_over_1_Å": ["N 1.6"], "band": [[0.0, 0.0], [0.7, 0.24], [1.3, -0.37], [1.4, -0.36], [1.5, -0.54], [2.2, -0.65], [3.1, -0.98], [3.1, 0.1]], "band's_warnings": ["neb_end_point"], "other_bands'_tops_eV": ["0.26"], "moved_with_spin": false, "rise_in_the_cell's_pressure_from_start_to_top_GPa": 0.14, "estimated_change_at_a_relaxed_volume_eV": {"barrier": 0.0}}, "notes_on_the_results": {"doubts": ["Between its ends the band dips 1.0 eV below both, so the barrier isn't that of leaving the lowest state on the way.", "At the start, a host atom lies over 1 Å from its place in the hop of the host's own atom."]}}, {"hop": 2, "cell": 2, "between_sites_of": "Zr", "doubts": ["Some of these results are doubtful; see the notes after them."], "barrier_eV": {"r²SCAN": 0.23, "PBEsol": 0.58, "RPBE": 0.18}, "end_over_start_eV": {"r²SCAN": -0.65, "PBEsol": -0.35, "RPBE": -0.59}, "substitution_energy_eV": {"r²SCAN": 3.23, "PBEsol": 3.51, "RPBE": 3.04}, "binding_to_the_vacancy_eV": {"r²SCAN": -1.03, "PBEsol": -0.92, "RPBE": -0.8}, "activation_over_the_host's_own_atom_eV": {"r²SCAN": -0.8, "PBEsol": -0.7, "RPBE": -0.8}, "barrier_of_the_host's_own_atom_eV": {"r²SCAN": 2.05, "PBEsol": 2.2, "RPBE": 1.78}, "vacancy's_formation_energy_with_no_guest_eV": {"r²SCAN": 2.21, "PBEsol": 2.77, "RPBE": 2.02}, "log10_of_the_hop's_rate_per_s": {"100 °C": {"r²SCAN": 9.8, "PBEsol": 5.1, "RPBE": 10.5, "spread": 5.4}, "400 °C": {"r²SCAN": 11.4, "PBEsol": 8.8, "RPBE": 11.8, "spread": 3.0}}, "in_r²SCAN": {"with_no_vacancy": {"distance_from_the_site_Å": 0.9, "neighbours": {"N": {"count": 3, "shortest_Å": 2.09, "mean_Å": 2.21}, "Si": {"count": 1, "shortest_Å": 2.32, "mean_Å": 2.32}, "Zr": {"count": 5, "shortest_Å": 2.84, "mean_Å": 3.0}}, "charge_e": -0.44, "volume_Å³": 20.7, "moment_μB": 0.0}, "at_the_start": {"neighbours": {"N": {"count": 3, "shortest_Å": 2.05, "mean_Å": 2.18}, "Si": {"count": 1, "shortest_Å": 2.28, "mean_Å": 2.28}, "Zr": {"count": 6, "shortest_Å": 2.85, "mean_Å": 3.19}}, "charge_e": -0.35, "volume_Å³": 21.5, "moment_μB": 0.0, "atoms_near": "N 1.55 -1.20 -0.58; N -0.96 1.84 0.40; Si -1.66 -0.86 -1.31; N 0.33 -0.51 2.29; Zr -0.63 2.12 -1.80; N 1.62 1.82 -1.51; Zr 1.78 -0.01 -2.59; Zr -0.42 1.36 2.80; N 2.53 1.10 1.51; Zr -2.94 1.03 0.65; Zr 0.67 -2.84 -1.59; Zr 2.40 -0.80 2.37"}, "at_the_top": {"neighbours": {"N": {"count": 1, "shortest_Å": 2.01, "mean_Å": 2.01}, "Si": {"count": 1, "shortest_Å": 2.3, "mean_Å": 2.3}, "Zr": {"count": 4, "shortest_Å": 2.71, "mean_Å": 3.04}}, "charge_e": -0.89, "volume_Å³": 25.4, "moment_μB": 0.0, "atoms_near": "N 1.10 -0.06 1.68; Si -1.06 -0.08 -2.04; Zr -1.98 1.84 -0.21; N 2.42 -0.14 -1.34; Zr 0.49 2.00 2.06; Zr 1.36 -1.79 -2.04; N -0.49 3.08 -0.74; Si -2.90 -1.53 0.87; N 2.77 1.77 1.06; Zr 0.40 -1.06 3.32; N -3.16 -0.01 1.66"}, "moving_most_across_the_top": "the guest", "at_the_end": {"neighbours": {"N": {"count": 1, "shortest_Å": 2.1, "mean_Å": 2.1}, "Si": {"count": 2, "shortest_Å": 2.39, "mean_Å": 2.43}, "Zr": {"count": 6, "shortest_Å": 2.92, "mean_Å": 3.18}}, "charge_e": -1.02, "volume_Å³": 24.7, "moment_μB": 0.0}, "jump_Å": 2.46, "neighbours_left_behind": 5, "other_atoms_that_moved_over_1_Å": [], "band": [[0.0, 0.0], [0.3, 0.2], [0.6, 0.17], [0.6, 0.14], [0.7, 0.15], [1.2, 0.26], [1.8, 0.06], [2.4, -0.53], [2.5, -0.64], [2.5, -0.68]], "other_bands'_tops_eV": ["0.27"], "moved_with_spin": false, "rise_in_the_cell's_pressure_from_start_to_top_GPa": 0.81, "estimated_change_at_a_relaxed_volume_eV": {"barrier": -0.01}}, "notes_on_the_results": {"doubts": ["At the end, the guest lies over 1 Å from its place in the hop of the host's own atom."]}}, {"hop": 3, "cell": 2, "between_sites_of": "Zr", "left_the_site": "With no vacancy beside it, the guest slid 2.1 Å off the site.", "no_binding": "The guest's places with and without the vacancy are 2.4 Å apart, so the difference between two sites would count as binding.", "barrier_eV": {"r²SCAN": 1.14, "PBEsol": 1.08, "RPBE": 1.08}, "end_over_start_eV": {"r²SCAN": 0.84, "PBEsol": 0.79, "RPBE": 0.84}, "substitution_energy_eV": {"r²SCAN": 0.86, "PBEsol": 1.45, "RPBE": 0.88}, "barrier_of_the_host's_own_atom_eV": {"r²SCAN": 0.39, "PBEsol": 0.32, "RPBE": 0.45}, "vacancy's_formation_energy_with_no_guest_eV": {"r²SCAN": 4.47, "PBEsol": 4.95, "RPBE": 3.87}, "log10_of_the_hop's_rate_per_s": {"100 °C": {"r²SCAN": -2.4, "PBEsol": -1.7, "RPBE": -1.7, "spread": 0.7}, "400 °C": {"r²SCAN": 4.6, "PBEsol": 5.0, "RPBE": 5.1, "spread": 0.5}}, "in_r²SCAN": {"with_no_vacancy": {"distance_from_the_site_Å": 2.1, "neighbours": {"N": {"count": 1, "shortest_Å": 2.29, "mean_Å": 2.29}, "Si": {"count": 2, "shortest_Å": 2.36, "mean_Å": 2.43}, "Zr": {"count": 5, "shortest_Å": 2.88, "mean_Å": 3.06}}, "charge_e": -1.23, "volume_Å³": 25.5, "moment_μB": 0.0}, "at_the_start": {"neighbours": {"N": {"count": 2, "shortest_Å": 1.96, "mean_Å": 2.02}, "Zr": {"count": 5, "shortest_Å": 2.62, "mean_Å": 3.12}}, "charge_e": -0.2, "volume_Å³": 26.4, "moment_μB": 0.0, "atoms_near": "N -0.73 0.50 1.76; N 0.41 -0.95 -1.81; Zr -1.76 -0.25 -1.92; N 2.85 0.14 0.53; Zr 2.46 -1.22 -1.12; Zr 2.03 -1.36 2.02; Zr 0.98 0.86 -3.06; N -3.14 -1.11 -0.74; Zr -0.18 2.19 2.75; N 1.95 -2.94 0.13"}, "at_the_top": {"neighbours": {"N": {"count": 2, "shortest_Å": 1.98, "mean_Å": 2.2}, "Zr": {"count": 5, "shortest_Å": 2.88, "mean_Å": 3.04}}, "charge_e": -0.19, "volume_Å³": 23.4, "moment_μB": 0.0, "atoms_near": "N -0.31 1.52 1.22; N 0.80 0.13 -2.29; N -1.05 -2.29 -0.62; Zr -1.29 0.82 -2.44; Zr 2.43 -0.40 1.51; Zr -0.65 0.22 2.82; N -2.67 -0.02 -1.22; N -2.16 -1.08 1.95; N 2.49 -1.96 -0.35; Zr 2.79 -0.17 -1.58; Zr 0.73 -3.13 -0.82; N 3.24 1.17 0.01; N 1.35 -0.20 3.29"}, "moving_most_across_the_top": "the guest", "at_the_end": {"neighbours": {"N": {"count": 2, "shortest_Å": 2.02, "mean_Å": 2.07}, "Zr": {"count": 6, "shortest_Å": 2.77, "mean_Å": 3.08}}, "charge_e": -0.18, "volume_Å³": 21.9, "moment_μB": 0.0}, "jump_Å": 1.73, "neighbours_left_behind": 4, "other_atoms_that_moved_over_1_Å": [], "band": [[0.0, 0.0], [0.1, 0.02], [0.2, 0.1], [0.4, 0.22], [0.6, 0.39], [0.8, 0.65], [1.0, 0.94], [1.2, 1.12], [1.4, 0.98], [1.6, 0.85], [1.7, 0.82]], "moved_with_spin": false, "rise_in_the_cell's_pressure_from_start_to_top_GPa": -0.04, "estimated_change_at_a_relaxed_volume_eV": {"barrier": 0.0}}, "notes_on_the_results": {"doubts": ["At the end, a host atom lies over 1 Å from its place in the hop of the host's own atom."]}}, {"hop": 4, "cell": 3, "between_sites_of": "Zr", "no_binding": "The guest's places with and without the vacancy are 1.5 Å apart, so the difference between two sites might count as binding.", "doubts": ["At the start, the guest lies over 1 Å from its place in the hop of the host's own atom."], "barrier_eV": {"r²SCAN": 0.95, "PBEsol": 0.79, "RPBE": 0.81}, "end_over_start_eV": {"r²SCAN": -0.52, "PBEsol": -0.56, "RPBE": -0.41}, "substitution_energy_eV": {"r²SCAN": 4.93, "PBEsol": 4.86, "RPBE": 4.52}, "barrier_of_the_host's_own_atom_eV": {"r²SCAN": 2.83, "PBEsol": 2.83, "RPBE": 2.58}, "vacancy's_formation_energy_with_no_guest_eV": {"r²SCAN": 5.22, "PBEsol": 5.4, "RPBE": 4.23}, "log10_of_the_hop's_rate_per_s": {"100 °C": {"r²SCAN": 0.1, "PBEsol": 2.3, "RPBE": 2.0, "spread": 2.2}, "400 °C": {"r²SCAN": 6.1, "PBEsol": 7.3, "RPBE": 7.1, "spread": 1.2}}, "host_settled_by_eV": {"r²SCAN": 0.12}, "in_r²SCAN": {"with_no_vacancy": {"distance_from_the_site_Å": 0.6, "neighbours": {"N": {"count": 4, "shortest_Å": 2.06, "mean_Å": 2.12}, "Zr": {"count": 3, "shortest_Å": 2.76, "mean_Å": 3.04}}, "charge_e": 0.54, "volume_Å³": 20.8, "moment_μB": 0.0}, "at_the_start": {"neighbours": {"N": {"count": 3, "shortest_Å": 2.04, "mean_Å": 2.16}, "Zr": {"count": 4, "shortest_Å": 2.72, "mean_Å": 2.88}}, "charge_e": -0.11, "volume_Å³": 23.3, "moment_μB": 0.0, "atoms_near": "N -0.64 1.94 0.01; N 0.53 -1.94 0.43; N 0.04 0.47 -2.34; Zr 0.75 2.08 1.59; Zr 0.64 -1.04 2.45; N -2.57 -1.03 0.74; Zr 0.81 2.27 -1.62; Zr 2.51 -1.87 -0.37; Si 3.23 0.02 1.27; N 1.97 2.91 0.25; N 1.20 0.81 3.27"}, "at_the_top": {"neighbours": {"N": {"count": 2, "shortest_Å": 1.95, "mean_Å": 1.96}, "Zr": {"count": 4, "shortest_Å": 2.85, "mean_Å": 3.12}}, "charge_e": 0.22, "volume_Å³": 23.9, "moment_μB": 0.3, "cell's_moment_μB": 0.1, "moment's_size_in_each_method_μB": {"r²SCAN": 0.3, "PBEsol": 0.0, "RPBE": 0.0}, "atoms_near": "N -0.92 -1.49 -0.86; N 0.92 1.37 -1.08; Zr 2.30 -1.42 0.92; N -1.56 -1.27 2.08; N 0.08 1.50 2.59; Zr 2.41 1.75 0.26; Zr -1.45 -2.82 0.65; N -2.03 2.20 -1.27; Zr -0.21 3.17 -1.19; N 2.97 0.42 1.85; N 2.32 -2.52 -0.89"}, "moving_most_across_the_top": "the guest", "at_the_end": {"neighbours": {"N": {"count": 4, "shortest_Å": 2.03, "mean_Å": 2.1}, "Zr": {"count": 5, "shortest_Å": 2.97, "mean_Å": 3.21}}, "charge_e": 0.55, "volume_Å³": 18.9, "moment_μB": 0.0}, "jump_Å": 3.06, "neighbours_left_behind": 4, "other_atoms_that_moved_over_1_Å": ["Si 2.1", "N 1.0"], "band": [[0.0, 0.0], [0.8, 0.41], [1.4, 0.13], [1.6, 0.44], [1.6, 0.74], [1.6, 0.89], [1.6, 0.13], [1.7, 0.16], [2.3, 0.99], [2.8, -0.09], [3.1, -0.48]], "other_bands'_tops_eV": ["1.05"], "moved_with_spin": false, "rise_in_the_cell's_pressure_from_start_to_top_GPa": -0.36, "estimated_change_at_a_relaxed_volume_eV": {"barrier": 0.05}}, "notes_on_the_results": {"doubts": ["At the end, a host atom lies over 1 Å from its place in the hop of the host's own atom."]}}], "run_times": ["r²SCAN relaxations and elastic bands in our DFT code, for a hop into a vacancy, 4 runs (111 atoms): 23 to 46 s each on one H200.", "searches for lower electronic states, and single points in r²SCAN, PBEsol and RPBE, in our DFT code, 7 runs (111 to 112 atoms): 730 to 3,230 s each on 16 vCPUs (AMD EPYC).", "a search for paths on the learned potential PET-MAD-S 1.6, 4 runs (111 atoms): 372 to 637 s each on 4 vCPUs (AMD EPYC, Intel Xeon).", "r²SCAN relaxations and elastic bands in our DFT code, for a hop into a vacancy, 4 runs (111 atoms): 40 to 177 s each on one H100.", "searches for lower electronic states, and single points in r²SCAN, PBEsol and RPBE, in our DFT code, 9 runs (111 to 112 atoms): 30 to 106 s each on one H100.", "r²SCAN relaxations in our DFT code, of a guest on the host's site, 4 runs (112 atoms): 159 to 233 s each on 8 vCPUs (AMD EPYC 9755).", "r²SCAN relaxation of an element's crystal in our DFT code, 2 runs (1 to 2 atoms): 10 to 25 s each on 8 vCPUs (AMD EPYC).", "PBEsol relaxation of an element's crystal in our DFT code, 2 runs (1 to 2 atoms): 7 to 16 s each on 8 vCPUs (AMD EPYC).", "RPBE relaxation of an element's crystal in our DFT code, 2 runs (1 to 2 atoms): 7 to 18 s each on 8 vCPUs (AMD EPYC)."]}